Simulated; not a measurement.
{"formula": "Cu2ZrTe3", "space_group": "C2/m", "property": "point defect", "of": {"defect": "Al on Zr's site"}, "method": {"name": "HSE06 supercell at one k-point, with the atoms held where r²SCAN+rVV10 left them after a search in PBEsol, and corrected for its size", "program": "VASP 6.6.1, with our DFT code for the band gap and the permittivities, and pydefect 0.10.1 for the correction", "known_error": "Only two deep acceptors' levels were checked, which were 0.06 and 0.13 eV deeper than measured; those tests had no host whose gap r²SCAN closes."}, "notes": ["Charges from +1 to −1 were calculated, in a supercell of 48 atoms whose images lie 10.9 Å apart. There, at one mean-value k-point, away from Γ, VASP relaxed eight defect structures with PBEsol, and then, with r²SCAN+rVV10, the best at each charge that the defect held. A relaxation stops, often at its first step in the second functional, once it is predicted to gain under 4 meV more in the first or 8 meV in the second, and that gain is counted. One that runs out of steps may have up to 50 meV left. The size correction (after Kumagai and Oba) uses a static permittivity of 11 to 21 by axis, from our DFT code's perturbation theory with r²SCAN. That functional gives this crystal next to no gap, so the permittivity is a rough one, from a coarse k-mesh that avoids the points of high symmetry, and with the response to a field in HSE06.", "A shallow level's depth isn't the hybrid's own, since the model takes its mass and permittivity from the study in r²SCAN.", "The remaining notes are on the crystal's structure and ground state.", "r²SCAN+rVV10 puts Cu's and Ag's filled d levels too high, so such a compound's gap is typically 0.6 to 1.1 eV too narrow, and can close."], "caution": "Some of these results are doubtful; see the notes after them.", "structure": {"cell": {"a": 20.375, "b": 4.062, "c": 7.289, "beta": 98.83}, "sites": [["Cu", "4i", 0.0487, 0, 0.1482], ["Cu", "4i", 0.2857, 0, 0.576], ["Zr", "4i", 0.3539, 0, 0.9493], ["Te", "4i", 0.079, 0, 0.8171], ["Te", "4i", 0.2499, 0, 0.2204], ["Te", "4i", 0.4154, 0, 0.6372]], "relaxed_in": "r²SCAN+rVV10", "starting_structure": "a calculated one from the Materials Project"}, "values": {"host_band_gap_eV": 0.3, "stable_charges": [0, -1], "transition_levels": [{"charges": "0/-1", "above_valence_band_eV": 0.02, "below_conduction_band_eV": 0.28, "kind": "shallow acceptor"}]}, "ground_state": {"method": "r²SCAN+rVV10", "program": "our DFT code", "energy_above_hull_meV_per_atom": 0, "magnetic_order": "none"}, "notes_on_the_results": {"notes": ["VASP then ran HSE06 on two of the defect's structures and on the perfect cell, with the atoms held. Those are the states that were stable in r²SCAN or might become so, and the hybrid hasn't tested any other charge. The valence-band top is the perfect cell's highest level, moved by r²SCAN's step from its k-point to the true top, and the gap of 0.3 eV is HSE06's by our DFT code. Spin–orbit coupling is left out, and may narrow that gap by up to a few tenths of an eV.", "As the Fermi level rises through the gap, the defect's charge goes from 0 to −1. (0/−1) is shallow: no deeper state of its hole was found, and a hydrogen-like model with a calculated band mass of 0.3 free-electron masses binds it by roughly 0.019 eV. No positive state was found to be stable in the gap.", "Counting from the valence-band top, the study from r²SCAN+rVV10's energies, in the same gap, has (0/−1) shallow, about 0.019 eV from the valence-band top by a hydrogen-like model.", "At a charge of −1, it has 6 Te at 2.64 to 3.24 Å and 3 Cu at 2.66 to 3.06 Å, where Zr had 6 Te at 2.76 to 3.11 Å and 3 Cu at 2.86 to 3.00 Å.", "In HSE06 some of the charge is in a band at a charge of 0, so that state is left out.", "These further numbers aren't settled. A state at a charge of 0 isn't counted, since some of the charge is in a band. If it is counted, then by HSE06's own states, at 0 and −1, (0/−1) lies 0.16 eV inside the valence band. The energy of so spread a hole depends on the cell. At its one k-point, the perfect crystal's highest filled level lies 0.43 eV below the valence-band top, and the hole gains up to 0.11 eV by exchange with itself.", "With so narrow a gap in r²SCAN the bands are far from parabolic, so the band mass is rough, and so is a shallow level's depth. Only the nearest neighbours are listed, so longer bonds may be left out.", "In r²SCAN+rVV10 the crystal's bands meet or nearly do, so its step to the valence-band top is rough."]}, "run_times": {"this_property": ["Our DFT code, r²SCAN single point (12 atoms, 36 k-points): 10 s on 4 vCPUs (AMD EPYC).", "Our DFT code, r²SCAN single point (12 atoms, 360 k-points): 16 s on 16 vCPUs (AMD EPYC).", "Our DFT code, r²SCAN single point with band energies, 3 runs (12 atoms, 160 k-points): from 10 s (bands at 21 k-points) to 22 s (bands at 233 k-points) on 16 vCPUs (AMD EPYC), summing to 43 s.", "Our DFT code, r²SCAN single point with band energies (12 atoms, 80 k-points, bands at 4 k-points): 20 s on 4 vCPUs (AMD EPYC).", "Our DFT code, HSE06 single point with band energies, 4 runs (12 atoms, 64 k-points): from 6.2 min (bands at 3 k-points) to 8.2 min (bands at 11 k-points) on 16 vCPUs (AMD EPYC), summing to 30 min.", "Our DFT code, HSE06 single point (12 atoms, 64 k-points): 3.6 min on 16 vCPUs (AMD EPYC).", "Our DFT code, r²SCAN DFPT permittivity and Born charges with their ground state, stopped by an error (12 atoms, 36 k-points): 4.5 min on 16 vCPUs (AMD EPYC).", "Our DFT code, HSE06 DFPT permittivity and Born charges with their ground state (12 atoms, 36 k-points): 46 min on 32 vCPUs (AMD EPYC).", "Our DFT code, r²SCAN DFPT Γ-point phonons with their ground state (12 atoms, 36 k-points): 19 min on 16 vCPUs (AMD EPYC).", "pydefect, finite-size charge corrections, 8 runs: 2 to 3 s each on 4 vCPUs (AMD EPYC), summing to 22 s.", "Its runs, timed or not, include those on the perfect crystal, and the semilocal search for the defect's structures."]}}